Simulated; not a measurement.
{"formula": "MnCoB", "space_group": "Pnma", "property": "plasma frequency and Fermi velocity", "method": {"name": "r²SCAN", "program": "The DFT code and BoltzTraP2 26.3.1", "known_error": "In our tests on 28 metals, its plasma frequencies missed the measured ones by 13% in the median and were mostly too high, most of all in the magnets Fe and FeSn, at 1.7 and 2.6 times the measured."}, "notes": ["BoltzTraP2 interpolated the bands from 2048 irreducible k-points. The sums over the Fermi surface are at 300 K, without spin–orbit coupling. The plasma frequency is Drude's, unscreened. All electrons are taken to have one mean free path λ, which isn't calculated. Correlations that make electrons heavier are left out.", "These are the figures of the magnetic order that is given, and can change much with that order.", "The remaining notes are on the crystal's structure and ground state.", "r²SCAN puts the magnetic metals Cr, Fe and Co too low in energy beside many of their compounds, so one that has been made can seem unstable, most of all where that element is among its competing phases.", "r²SCAN can give a metal moments that are too large, or that the real one lacks, and can choose the wrong order.", "r²SCAN's large moments on Mn made several metals' volumes over 5% too large in our tests."], "structure": {"cell": {"a": 5.717, "b": 2.965, "c": 6.745}, "sites": [["Mn", "4c", 0.0292, 0.25, 0.1705], ["Co", "4c", 0.1498, 0.25, 0.5609], ["B", "4c", 0.2707, 0.25, 0.8617]], "relaxed_in": "r²SCAN", "starting_structure": "a calculated one from the Open Quantum Materials Database"}, "values": {"plasma_frequency_eV": 3.87, "rms_fermi_velocity_1e5_m_per_s": 3.37, "resistivity_times_mean_free_path_1e-16_ohm_m2": 13.0, "lowest_plasma_frequency_eV": 3.16, "highest_plasma_frequency_eV": 4.19, "resistivity_times_mean_free_path_along_best_axis_1e-16_ohm_m2": 10.7, "resistivity_times_mean_free_path_along_worst_axis_1e-16_ohm_m2": 17.5, "spin_polarisation_of_current_percent": 49}, "ground_state": {"method": "r²SCAN", "program": "dft", "energy_above_hull_meV_per_atom": 56, "magnetic_order": "ferromagnetic"}, "notes_on_the_results": {"notes": ["The plasma frequency is 4.19 eV along b, 4.18 along a and 3.16 along c, with a root mean square of 3.87.", "The resistivity times λ is 10.7 × 10⁻¹⁶ Ω m² along a, 12.4 along b and 17.5 along c, with a harmonic mean of 13.0.", "The mean plasma frequency is 3.34 eV for the majority spin and 1.96 eV for the minority spin, which add in squares. In these sums the two spins have 0.15 and 0.33 states per eV and atom, with root-mean-square velocities of 5.27 and 2.04 × 10⁵ m/s. With one relaxation time, the current's spin polarisation is 49%, in favour of the majority spin.", "The remaining notes are on the crystal's structure and ground state.", "The crystal lies 56 meV per atom above another structure of this formula, one from Alexandria in space group Pmma."]}, "run_times": {"this_property": ["r²SCAN single point with band energies, 12 runs (12 atoms, 720 k-points, spin-polarised): from 20 s (bands at 320 k-points) to 38 s (bands at 126 k-points) on 16 vCPUs (AMD EPYC), summing to 5.8 min.", "BoltzTraP2, band interpolation and Boltzmann transport, 4 runs (12 atoms): from 11 s (12 bands, 126 irreducible k-points) to 39 s (13 bands, 2,048 irreducible k-points) on 4 vCPUs (AMD EPYC), summing to 77 s.", "Together these used 98 vCPU-minutes."]}}